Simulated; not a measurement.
{"film": "amorphous InGaZnO₄ (cooled at 3 K/ps)", "defect": "an oxygen vacancy", "method": "Plane-wave PAW DFT in VASP 6.6.1, with the potentials In_d, Ga_d_GW, Zn, O and H, at 450 eV, in a periodic amorphous cell of about 72 metal atoms, made self-consistent at the one k-point (¼, ¼, ¼). Each run begins with a rough one in PBEsol, which in a charged cell gives a BRMIX warning, as it starts from neutral atoms. Every run is a single point at a structure that r²SCAN relaxed in our DFT code, in a cell that a learned potential had quenched. A defect's structure is a minimum from a search about one site. It needn't be the lowest there, nor its charge the stable one. The cell has one defect for about 100 O, and a uniform background cancels any charge. Its O are matched to the perfect film's by the least movement, which also names any vacant site, and a distance from the defect is from the nearest of that site and its H. The O K edge is the absorption of X-rays by one O's 1s electron, in the dipole approximation, as the mean of three polarisations. The cell is made self-consistent, without spin, with a whole 1s electron or half of one taken from that O and from the cell, in the meta-GGA r²SCAN or LAK. With that density held, the empty levels are found at four special k-points. A line's energy is its level, plus the cost in total energy of the whole hole in the same functional, plus one constant for each method, which puts crystalline ZnO's highest peak at 537.6 eV, the median of seven published spectra, which span 1.1 eV. Lines are Gaussians, 1 eV wide at half height, and there are no vibrations or excitations of a second electron. Everything is for 528 to 548 eV. The edge is where the cross-section first reaches 0.25 Mb, the mean energy is weighted by it, and a peak is a maximum that stands out by 3% of the highest. An initial-state shift is the depth of r²SCAN's 1s level with no hole, less the mean in the perfect cell. For that, the levels of the half of the atoms that lie furthest from the defect are aligned with the perfect cell's. The O is the hydroxyl's, or at a vacancy the one within 4 Å whose level the vacancy changes most, up or down. It's compared with the O at the same site of the perfect film. A film's spectrum would be the mean over all its O. In, Ga and Zn count as bonded to O within 2.65, 2.35 and 2.5 Å, and to H within 2.45, 2.2 and 2.25, and H to O within 1.3.", "film's_making": "The film is modelled by 8 cubic, periodic and stoichiometric cells of 168 atoms, with no surface and no hydrogen of their own. A learned potential cooled each from a melt, at 3 K/ps from 1,900 to 700 K, at no pressure. r²SCAN relaxed the cells to zero pressure, though a cube keeps a shear stress of about 1 GPa, and aged them: it put a vacancy (neutral, and +2) or a proton at each O, or a hydride beside each metal atom, relaxed, undid that and relaxed again, and kept any form that was over 0.04 eV lower with no O–O or metal–metal bond. A wider search can still find lower ones. A sputtered or ALD film isn't made so, and its structure may differ.", "known_errors": "At three sites in r²SCAN with a whole hole, a 3×3×3 mesh in place of the four k-points changed the cross-section by 1% on average, and moved the edge and peaks by at most 0.1 eV, though a faint peak can come or go. No larger cell was tried, and no second code has repeated a spectrum.", "lab_check": "Six measured peaks of crystalline β-Ga₂O₃, In₂O₃ and Mg(OH)₂ were compared with our nearest ones. On the scale that we had fixed beforehand, from the highest peaks of ZnO and MgO, r²SCAN's with a whole hole were 1.0 eV off on average, or 30% of the peaks' spacing, which misses our bar of 15%. That matched different peaks of MgO, so after seeing the spectra we set the scale here on ZnO alone. On it the miss is 0.5 eV (15%) with a whole hole in either functional, which is no fresh test. Half a hole does as well on the oxides, but gives no separate first peak in the hydroxide. The heights weren't checked, and we found no measured spectrum of a film like these or of a defect.", "series": "O K edges: oxygen vacancies in amorphous InGaZnO₄ (cooled at 3 K/ps)", "cell": {"name": "cell 3, site 85", "atoms_with_no_defect": "In24 Ga24 Zn24 O96", "side_Å": 12.85, "film's_density_g/cm³": 5.88}, "charge": "0", "metals_about_the_vacant_site_in_the_perfect_film": "Ga2Zn2", "atoms_within_4_Å_of_the_defect_or_described_below,_by_their_numbers_in_this_cell,_xyz_in_Å": "the vacant site: 0.00 0.00 0.00; Ga 40: 0.10 -1.53 0.09; Zn 50: -1.05 0.13 -1.46; Zn 59: 1.36 0.96 -0.99; Ga 25: -1.15 0.30 2.14; O 138: -1.57 1.64 0.97; O 85: -1.28 -1.47 1.52; O 90: 1.75 -1.88 1.03; O 102: 0.32 1.26 -2.62; O 157: -2.89 0.14 -0.76; O 82: -0.14 -2.99 -1.00; O 151: 0.39 0.36 3.15; O 117: 3.14 0.06 -0.85; O 129: 2.04 2.71 -0.40; O 153: -1.18 -1.00 -3.15; Zn 66: -3.21 -1.46 0.25; Ga 39: 3.31 -1.55 0.04; Zn 70: -0.82 3.27 1.58; Ga 38: -3.24 1.89 0.05; O 135: 3.16 1.11 2.09", "O": "atom 85", "is": "the most changed O within 4 Å", "neighbours_(and_how_many_O_each_metal_has)": "Ga at 1.88 Å (4 O), Ga at 2.00 Å (3 O), Zn at 2.08 Å (4 O), Zn at 2.30 Å (4 O)", "from_the_defect_Å": 2.47, "in_the_perfect_film": "Ga at 1.86 Å (4 O), Ga at 1.91 Å (5 O), Zn at 2.00 Å (4 O)", "moved_from_there_Å": 0.27, "initial-state_shift_in_r²SCAN_eV": 0.57, "of_which_the_change_from_the_perfect_film_eV": 0.47, "absorption_in_the_perfect_film": {"cross-section_in_Mb_at_every_0.5_eV_from_528_eV": {"r²SCAN, whole hole": "0.00 0.00 0.00 0.00 0.00 0.00 0.01 0.03 0.10 0.26 0.49 0.73 1.01 1.36 1.47 1.18 0.84 0.69 0.61 0.55 0.58 0.64 0.63 0.56 0.59 0.63 0.57 0.47 0.42 0.40 0.38 0.41 0.42 0.38 0.35 0.34 0.35 0.36 0.36 0.37 0.39", "r²SCAN, half a hole": "0.00 0.00 0.00 0.00 0.00 0.01 0.03 0.07 0.15 0.25 0.39 0.54 0.76 1.12 1.49 1.43 1.16 0.99 0.82 0.69 0.70 0.75 0.71 0.71 0.80 0.84 0.75 0.63 0.54 0.48 0.48 0.51 0.48 0.44 0.42 0.42 0.43 0.43 0.42 0.44 0.45", "LAK, whole hole": "0.00 0.00 0.00 0.00 0.00 0.00 0.01 0.03 0.11 0.28 0.51 0.74 1.02 1.36 1.43 1.12 0.79 0.64 0.57 0.52 0.57 0.62 0.61 0.54 0.56 0.61 0.55 0.46 0.41 0.39 0.37 0.39 0.41 0.38 0.35 0.34 0.34 0.35 0.35 0.36 0.39"}, "peaks_in_eV_(and_Mb)": {"r²SCAN, whole hole": "534.9 (1.48), 538.7 (0.65), 540.5 (0.63)", "r²SCAN, half a hole": "535.2 (1.53), 538.5 (0.75), 540.4 (0.84)", "LAK, whole hole": "534.8 (1.45), 538.6 (0.63), 540.5 (0.61)"}, "edge_eV": {"r²SCAN, whole hole": 532.48, "r²SCAN, half a hole": 532.48, "LAK, whole hole": 532.43}, "mean_energy_eV": {"r²SCAN, whole hole": 538.66, "r²SCAN, half a hole": 539.01, "LAK, whole hole": 538.64}}, "absorption_with_the_defect": {"cross-section_in_Mb_at_every_0.5_eV_from_528_eV": {"r²SCAN, whole hole": "0.00 0.00 0.00 0.00 0.00 0.00 0.02 0.05 0.11 0.27 0.59 0.89 1.07 1.15 1.11 1.19 1.28 1.06 0.88 0.75 0.63 0.55 0.49 0.47 0.48 0.46 0.45 0.42 0.38 0.39 0.37 0.34 0.36 0.36 0.32 0.31 0.29 0.28 0.31 0.32 0.32", "r²SCAN, half a hole": "0.00 0.00 0.00 0.00 0.00 0.02 0.05 0.08 0.16 0.34 0.55 0.73 0.87 1.07 1.24 1.38 1.33 1.25 1.22 1.09 0.92 0.75 0.65 0.65 0.64 0.64 0.60 0.53 0.51 0.48 0.43 0.43 0.43 0.40 0.37 0.35 0.35 0.36 0.37 0.36 0.36", "LAK, whole hole": "0.00 0.00 0.00 0.00 0.00 0.00 0.02 0.06 0.12 0.30 0.62 0.90 1.07 1.12 1.10 1.21 1.24 0.96 0.80 0.70 0.61 0.54 0.48 0.46 0.47 0.45 0.44 0.40 0.37 0.37 0.36 0.32 0.34 0.35 0.32 0.30 0.28 0.28 0.30 0.32 0.32"}, "peaks_in_eV_(and_Mb)": {"r²SCAN, whole hole": "535.9 (1.29)", "r²SCAN, half a hole": "535.6 (1.39)", "LAK, whole hole": "535.8 (1.27)"}, "edge_eV": {"r²SCAN, whole hole": 532.45, "r²SCAN, half a hole": 532.27, "LAK, whole hole": 532.41}, "mean_energy_eV": {"r²SCAN, whole hole": 538.27, "r²SCAN, half a hole": 538.53, "LAK, whole hole": 538.23}}, "change_from_the_perfect_film_eV": {"edge": {"r²SCAN, whole hole": -0.03, "r²SCAN, half a hole": -0.21, "LAK, whole hole": -0.03}, "mean energy": {"r²SCAN, whole hole": -0.39, "r²SCAN, half a hole": -0.48, "LAK, whole hole": -0.41}}, "run_times": ["r²SCAN ground state, with core levels and field gradients, in VASP, 2 runs (167 to 168 atoms): 847 to 854 s each on 16 vCPUs (AMD EPYC).", "r²SCAN single point with a core hole, and its absorption at that density, in VASP, 2 runs (167 to 168 atoms): 1,545 to 1,732 s each on 16 vCPUs (AMD EPYC, Intel Xeon).", "r²SCAN single point with half a core hole, and its absorption at that density, in VASP, 2 runs (167 to 168 atoms): 1,680 to 2,079 s each on 16 vCPUs (AMD EPYC).", "LAK single point with a core hole, and its absorption at that density, in VASP, 2 runs (167 to 168 atoms): 2,019 to 2,354 s each on 16 vCPUs (AMD EPYC, Intel Xeon).", "LAK ground state, with core levels and field gradients, in VASP, 2 runs (167 to 168 atoms): 624 to 971 s each on 16 vCPUs (AMD EPYC, Intel Xeon)."]}